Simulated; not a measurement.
{"formula": "Ti3Ir2Cu", "space_group": "Cmmm", "property": "Mössbauer parameters", "of": {"nucleus": "193Ir"}, "method": {"name": "r²SCAN", "program": "dft", "known_error": "These runs use's own PAW data, which differ from the ground state's."}, "notes": ["Spin–orbit coupling is left out, which can move the gradients at and beside Ir. In our tests it moved some heavy elements' by next to nothing, and Bi's in Bi₂Se₃ by over half."], "caution": "The crystal's structure or ground state is in some doubt; see the notes after the results.", "structure": {"cell": {"a": 4.435, "b": 13.303, "c": 2.973}, "sites": [["Ti", "2a", 0, 0, 0], ["Ti", "4i", 0, 0.3376, 0], ["Ir", "4j", 0, 0.1691, 0.5], ["Cu", "2c", 0.5, 0, 0.5]], "relaxed_in": "r²SCAN", "starting_structure": "a calculated one from the Alexandria database"}, "values": {"sites": {"Ir": {"isomer_shift_mm_per_s": 1.66, "quadrupole_splitting_mm_per_s": -0.22, "Vzz_1e21_V_per_m2": -1.36, "asymmetry": 0.61, "Vzz_axis": "along b"}}}, "ground_state": {"method": "r²SCAN", "program": "dft", "energy_above_hull_meV_per_atom": 12, "magnetic_order": "none"}, "notes_on_the_results": {"notes": ["The parameters are for atoms at rest. Velocities are for the γ ray of 73 keV. The splitting has the sign of eQVzz, for the ground level's tabulated quadrupole moment Q of +751 mb (Stone, IAEA, INDC(NDS)-0833, 2021).", "By Löwdin's projections in the DFT code, Ir's d orbitals hold 7.97 electrons, and dxy + dx²−y² − (dxz + dyz)/2 − dz² is −0.02, with z along the axis of Vzz. These counts move charge from anions to cations, so they compare only between sites with like neighbours, and to about 0.03 electron. A positive imbalance makes Vzz more positive, but uneven p orbitals, which aren't counted, often outweigh it.", "The isomer shift is against Ir metal, from the density at the nucleus by a straight line that is fitted to the measured shifts of 7 sites. So few sites make the known error itself unsure, and five of them are complex ions, which we calculated in salts of our own choice.", "The remaining notes are on the crystal's structure and ground state.", "The crystal's relaxation moved far from the starting structure."]}, "run_times": {"this_property": ["r²SCAN single point with electric field gradients (6 atoms, 4,500 k-points): 57 s on 4 vCPUs (Intel Xeon).", "r²SCAN single point with electric field gradients on a coarser k-mesh as a check (6 atoms, 2,112 k-points): 32 s on 4 vCPUs (Intel Xeon).", "r²SCAN single point (6 atoms, 972 k-points): 25 s on 4 vCPUs (AMD EPYC).", "Together these used 7.6 vCPU-minutes."]}}